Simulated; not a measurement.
{"material": "amorphous SiO₂/largely crystalline HfO₂ with an oxide layer of 50% Be and 50% Zr", "family": "dipole layers between amorphous silica and largely crystalline hafnia", "design": {"dopant": "Zr", "codopant": "Be", "share": 50}, "added_cations_1e14_per_cm2": {"Be": 3.63, "Zr": 3.63}, "method": "Learned potentials made this structure. NEP89 quenched the two films, and PET-MAD relaxed them, and then, with every mass set to 25 u, melted the middle of the stack at 5000 K, held it at 3200 K for 4.5 ps, cooled it to 1400 K in 9 ps and then to 100 K, and relaxed it. r²SCAN at 500 eV (PAW, Γ point, dipole correction) then relaxed it for up to 12 steps, towards 0.12 eV/Å. Atoms tagged 0 stayed where the potentials put them, and those tagged 2 moved as one body. The undoped stacks' and crystalline oxides' values were calculated beforehand in the DFT code, with the same PAW files. A threshold shift is the vacuum step of a blank, which is the same stack with a layer of HfO₂, less this stack's.", "check_against_measurements": "This method missed its check: for six elements, differences between mean shifts were 0.32 V off, where 0.25 was allowed and predicting no change gives 0.44. That supports a large change's direction, and not its size. The other quantities are unchecked. No measured shift was compared for Be. No measured shift was compared for Zr.", "limits": "There is no silicon channel, gate metal or fixed charge, and the layer was put at the interface by hand. The potentials have no explicit long-range electrostatics. PET-MAD's energies favour large dipoles more than r²SCAN's do, so it probably exaggerates differences between layers. The slab's free faces can set its gap. The melt's height is fixed by an assumed volume for each oxide, which the added thickness mostly repeats.", "note": "This is one small glass. Its step scatters from glass to glass by 0.6 to 1.2 V, depending on the layer, so only the mean of many is a prediction. A state's shares are as the DFT code divides it among the atoms, and another division would give other shares.", "zero_of_the_shifts": "The blank only adds HfO₂ to HfO₂, which should shift nothing, yet its vacuum step lies 0.26 ± 0.05 V from that of the stack with no layer, for an unknown cause. So the zero of these shifts is unsure by about that much, and those from the blank were mostly more negative than the measured ones.", "threshold_shift_of_all_cells_V": {"mean": 0.034, "standard_error": 0.067, "cells": 128, "mean_from_the_stack_with_no_layer": 0.299}, "r2SCAN": {"vacuum_step_hafnia_less_silica_eV": -1.263, "slab_gap_eV": 4.168, "highest_filled_state_shares": {"O": 0.95, "Si": 0.0, "Hf": 0.05, "Be": 0.0, "Zr": 0.0}, "lowest_empty_state_shares": {"O": 0.42, "Si": 0.01, "Hf": 0.39, "Be": 0.01, "Zr": 0.17}, "threshold_shift_V": -0.076, "largest_force_left_eV_per_angstrom": 4.016, "dopants": {"Be": {"effective_coordination_number": 2.98, "oxygen_bond_angstrom": 1.579, "share_of_its_oxygens_on_Si": 0.64, "share_of_its_oxygens_on_Hf": 0.45}, "Zr": {"effective_coordination_number": 4.82, "oxygen_bond_angstrom": 2.05, "share_of_its_oxygens_on_Si": 0.42, "share_of_its_oxygens_on_Hf": 0.63}}, "Si_O_Si_bridges": 38, "oxygens_on_one_Si": 20, "O_O_bonds": 0}, "structure_from_the_learned_potentials": {"cell_angstrom": [10.5, 10.5, 29.0], "elements": "O Si O O O O Si O O O Si O O O Si O O Si O Si O Si O O O Si O Si Si O Si Si O O O O Si O O O O O Si O O O O O Si Si Si Si O O O O O O O O Si O O Si Si Si O O Si O Si O Hf O O O Hf Hf Hf O O O Hf Hf O O O Hf Hf O O Hf O O O O Hf O O Hf Hf Hf O O O O O O Hf O Hf O O O O O Hf O Hf Hf O Hf O Hf O O O O O O Hf O Hf O O O O O Hf Hf O O O O O O Be O Zr O O Zr O Be O Be Be Zr O O O O O Zr", "tags": "10101111011001011011101010001011110111000010000100101010010000010110110022222221112212211212111112211222112221112121212121212121221122121211121111111111111111111111", "positions_angstrom": [[4.894, 2.966, 11.336], [9.276, 6.598, 9.051], [1.219, 10.157, 10.37], [2.996, 5.014, 5.334], [7.246, 1.332, 11.497], [0.543, 6.132, 13.37], [3.408, 2.399, 11.763], [0.31, 8.084, 11.588], [1.563, 6.036, 7.064], [8.633, 6.12, 10.458], [10.456, 9.676, 11.259], [9.256, 2.443, 7.618], [2.486, 1.594, 9.058], [5.088, 4.803, 17.301], [8.118, 1.306, 7.507], [9.142, 10.157, 10.403], [2.717, 7.033, 12.388], [5.619, 5.34, 8.605], [3.332, 0.828, 11.354], [2.645, 0.282, 9.993], [7.956, 1.482, 14.594], [3.418, 9.474, 7.588], [9.978, 9.605, 15.239], [8.483, 7.932, 8.532], [3.479, 2.31, 13.411], [4.455, 5.193, 6.036], [5.246, 6.572, 5.674], [1.819, 4.564, 6.401], [6.861, 1.419, 18.425], [4.248, 5.209, 7.694], [0.311, 0.055, 14.203], [0.813, 4.005, 10.517], [4.55, 4.971, 12.893], [9.797, 3.832, 11.182], [0.328, 7.123, 8.997], [5.28, 7.389, 12.511], [9.68, 5.603, 14.043], [1.162, 5.564, 10.866], [0.644, 3.569, 8.905], [4.739, 2.2, 7.751], [10.146, 8.079, 6.623], [4.772, 8.794, 7.012], [8.507, 4.834, 11.462], [6.522, 4.073, 8.085], [7.016, 1.912, 6.473], [3.622, 9.763, 9.19], [6.17, 6.789, 8.132], [6.643, 9.559, 10.516], [5.922, 2.996, 6.994], [5.887, 7.631, 6.759], [7.621, 0.335, 10.288], [8.675, 8.676, 7.107], [10.27, 10.423, 12.681], [8.685, 10.321, 7.155], [2.059, 3.182, 11.237], [0.257, 4.085, 6.298], [2.465, 3.141, 6.922], [8.535, 5.544, 12.923], [2.119, 8.528, 7.441], [7.323, 1.287, 8.922], [10.026, 3.853, 7.751], [3.101, 0.407, 6.855], [5.366, 3.873, 5.734], [4.079, 6.551, 13.146], [0.922, 7.451, 7.504], [6.762, 1.079, 15.572], [7.074, 4.052, 11.445], [9.201, 5.213, 8.152], [1.167, 6.744, 11.995], [5.245, 5.381, 10.138], [3.167, 1.871, 7.602], [7.318, 8.254, 6.269], [9.754, 2.471, 22.137], [8.399, 9.474, 23.598], [3.148, 5.97, 23.607], [8.398, 5.97, 23.599], [9.766, 5.969, 22.13], [7.097, 4.218, 23.236], [9.766, 9.472, 22.128], [9.402, 6.029, 19.88], [1.663, 6.679, 18.615], [6.535, 4.411, 15.175], [1.852, 7.72, 23.237], [7.103, 7.721, 23.228], [1.828, 7.133, 16.109], [8.34, 0.734, 21.647], [5.949, 2.472, 23.665], [5.641, 8.824, 17.468], [8.633, 7.941, 19.487], [3.09, 4.213, 21.656], [9.329, 6.602, 15.313], [1.844, 0.722, 23.244], [9.633, 2.634, 19.992], [9.327, 7.802, 17.602], [4.381, 2.41, 20.029], [8.186, 0.565, 18.715], [3.159, 7.697, 19.463], [0.696, 2.471, 23.667], [5.619, 4.218, 21.852], [3.546, 0.641, 19.546], [8.428, 4.277, 19.448], [4.514, 5.971, 22.135], [0.37, 4.218, 21.854], [5.958, 5.976, 23.657], [1.873, 10.123, 14.124], [1.061, 4.602, 16.963], [3.103, 7.723, 21.653], [5.618, 0.725, 21.852], [4.502, 2.472, 22.144], [6.783, 2.836, 19.233], [10.102, 0.925, 19.188], [4.258, 6.002, 20.013], [5.96, 9.469, 23.658], [6.834, 8.457, 18.933], [5.629, 7.722, 21.841], [7.761, 8.632, 13.628], [7.097, 0.723, 23.236], [4.321, 9.354, 20.084], [4.514, 9.472, 22.136], [8.371, 8.486, 15.432], [3.14, 2.474, 23.625], [0.267, 6.446, 17.131], [8.341, 4.212, 21.648], [4.958, 4.242, 19.298], [0.707, 5.974, 23.661], [3.192, 3.913, 15.68], [3.148, 9.474, 23.609], [1.723, 1.491, 19.046], [0.37, 0.725, 21.853], [3.089, 0.734, 21.658], [1.838, 2.67, 17.342], [8.706, 4.512, 17.396], [1.845, 4.218, 23.243], [8.39, 2.472, 23.616], [6.802, 5.375, 19.006], [0.381, 7.721, 21.844], [4.972, 10.11, 13.413], [8.354, 7.723, 21.643], [3.61, 0.459, 14.475], [6.941, 5.437, 16.836], [9.874, 9.467, 19.96], [0.706, 9.468, 23.66], [5.472, 0.504, 18.305], [7.216, 1.977, 16.884], [3.91, 6.713, 14.782], [3.079, 3.948, 18.366], [3.107, 7.864, 15.509], [9.811, 4.149, 14.693], [9.275, 2.584, 15.691], [6.799, 9.986, 16.027], [6.752, 7.416, 16.406], [3.116, 5.518, 16.956], [10.354, 1.956, 17.388], [2.834, 10.081, 16.938], [0.211, 1.576, 14.762], [5.384, 4.566, 11.383], [6.491, 2.602, 11.342], [6.256, 9.049, 12.395], [2.651, 9.584, 18.354], [5.301, 1.68, 15.166], [4.226, 7.367, 17.734], [3.743, 9.28, 15.922], [2.789, 1.087, 16.472], [4.777, 3.687, 14.569]]}, "structure_after_r2SCAN": {"cell_angstrom": [10.5, 10.5, 29.0], "elements": "O Si O O O O Si O O O Si O O O Si O O Si O Si O Si O O O Si O Si Si O Si Si O O O O Si O O O O O Si O O O O O Si Si Si Si O O O O O O O O Si O O Si Si Si O O Si O Si O Hf O O O Hf Hf Hf O O O Hf Hf O O O Hf Hf O O Hf O O O O Hf O O Hf Hf Hf O O O O O O Hf O Hf O O O O O Hf O Hf Hf O Hf O Hf O O O O O O Hf O Hf O O O O O Hf Hf O O O O O O Be O Zr O O Zr O Be O Be Be Zr O O O O O Zr", "tags": "10101111011001011011101010001011110111000010000100101010010000010110110022222221112212211212111112211222112221112121212121212121221122121211121111111111111111111111", "positions_angstrom": [[4.797, 3.055, 11.387], [9.276, 6.598, 9.051], [1.235, 10.065, 10.208], [2.996, 5.014, 5.334], [7.019, 1.228, 11.479], [0.375, 6.367, 13.43], [3.309, 2.474, 11.802], [0.145, 8.061, 11.455], [1.563, 6.036, 7.064], [8.604, 6.066, 10.429], [10.488, 9.668, 11.148], [9.256, 2.443, 7.618], [2.486, 1.594, 9.058], [5.397, 5.764, 17.178], [8.118, 1.306, 7.507], [9.163, 10.3, 10.437], [2.577, 7.083, 12.241], [5.619, 5.34, 8.605], [3.214, 0.882, 11.401], [2.643, 0.285, 9.985], [8.251, 1.642, 14.229], [3.418, 9.474, 7.588], [10.101, 9.919, 15.16], [8.483, 7.932, 8.532], [3.388, 2.54, 13.429], [4.455, 5.193, 6.036], [5.246, 6.572, 5.674], [1.819, 4.564, 6.401], [7.298, 2.102, 18.099], [4.248, 5.209, 7.694], [0.693, -0.039, 14.092], [0.717, 3.982, 10.515], [4.601, 5.33, 12.861], [9.695, 3.71, 11.117], [0.328, 7.123, 8.997], [5.1, 7.797, 12.369], [9.527, 5.712, 14.06], [0.957, 5.538, 10.93], [0.644, 3.569, 8.905], [4.739, 2.2, 7.751], [10.146, 8.079, 6.623], [4.772, 8.794, 7.012], [8.453, 4.76, 11.404], [6.522, 4.073, 8.085], [7.016, 1.912, 6.473], [3.622, 9.763, 9.19], [6.17, 6.789, 8.132], [6.714, 9.492, 10.37], [5.922, 2.996, 6.994], [5.887, 7.631, 6.759], [7.6, 0.332, 10.245], [8.675, 8.676, 7.107], [10.667, 10.391, 12.584], [8.685, 10.321, 7.155], [1.972, 3.212, 11.232], [0.257, 4.085, 6.298], [2.465, 3.141, 6.922], [8.494, 5.406, 12.875], [2.119, 8.528, 7.441], [7.323, 1.287, 8.922], [10.026, 3.853, 7.751], [3.101, 0.407, 6.855], [5.366, 3.873, 5.734], [3.979, 6.889, 13.052], [0.922, 7.451, 7.504], [7.057, 1.457, 15.286], [7.002, 4.006, 11.409], [9.201, 5.213, 8.152], [1.014, 6.78, 11.978], [5.224, 5.42, 10.123], [3.167, 1.871, 7.602], [7.318, 8.254, 6.269], [10.265, 3.27, 21.973], [8.91, 10.274, 23.434], [3.659, 6.769, 23.444], [8.909, 6.769, 23.435], [10.278, 6.768, 21.966], [7.608, 5.017, 23.073], [10.277, 10.271, 21.965], [9.925, 6.832, 19.638], [2.037, 7.221, 18.793], [6.661, 4.85, 15.169], [2.363, 8.519, 23.074], [7.614, 8.52, 23.065], [1.869, 7.814, 16.263], [8.851, 1.534, 21.483], [6.46, 3.272, 23.502], [5.877, 9.485, 17.446], [8.995, 8.76, 19.316], [3.601, 5.012, 21.492], [8.787, 6.747, 15.108], [2.355, 1.522, 23.081], [10.078, 3.393, 19.806], [9.541, 8.352, 17.398], [4.887, 3.184, 19.875], [8.618, 1.294, 18.528], [3.46, 8.458, 19.396], [1.207, 3.27, 23.503], [6.13, 5.017, 21.689], [3.984, 1.454, 19.412], [8.768, 4.997, 19.346], [5.025, 6.77, 21.971], [0.882, 5.017, 21.69], [6.47, 6.775, 23.493], [2.188, 9.728, 14.322], [1.454, 5.294, 16.823], [3.614, 8.522, 21.489], [6.129, 1.524, 21.689], [5.013, 3.271, 21.98], [7.236, 3.595, 18.754], [10.544, 1.669, 19.004], [4.702, 6.806, 19.917], [6.471, 10.268, 23.495], [7.199, 9.234, 18.843], [6.14, 8.521, 21.677], [7.794, 8.943, 13.483], [7.608, 1.522, 23.072], [4.784, 10.151, 19.889], [5.025, 10.271, 21.973], [8.437, 8.817, 15.292], [3.651, 3.273, 23.462], [0.451, 6.869, 17.636], [8.852, 5.011, 21.484], [5.276, 5.085, 19.092], [1.218, 6.773, 23.497], [3.602, 4.465, 15.631], [3.659, 10.273, 23.445], [2.152, 2.32, 18.918], [0.881, 1.524, 21.69], [3.6, 1.533, 21.494], [2.281, 3.445, 17.188], [9.307, 5.525, 17.488], [2.356, 5.017, 23.08], [8.902, 3.272, 23.452], [7.182, 6.092, 18.873], [0.892, 8.52, 21.68], [5.054, 10.493, 13.368], [8.865, 8.522, 21.48], [3.716, 0.78, 14.476], [7.357, 6.054, 16.672], [10.315, 10.226, 19.779], [1.217, 10.267, 23.496], [5.868, 1.261, 18.07], [7.704, 2.402, 16.489], [3.691, 7.321, 14.63], [3.468, 4.7, 18.2], [2.765, 8.691, 15.194], [9.909, 4.305, 14.794], [9.805, 2.456, 15.275], [7.04, 10.424, 15.868], [6.875, 7.987, 16.412], [3.37, 6.364, 16.707], [10.788, 2.47, 17.111], [3.096, 10.728, 16.984], [0.843, 1.562, 14.387], [5.347, 4.66, 11.379], [6.355, 2.581, 11.341], [6.246, 9.356, 12.316], [2.846, 10.322, 18.413], [5.585, 2.042, 14.934], [4.465, 8.103, 17.721], [3.95, 9.851, 15.993], [3.096, 1.688, 16.38], [5.045, 4.038, 14.452]]}, "run_times": ["melt and quench of 2 cells with the learned potential PET-MAD, 64 runs (164 atoms): 2,131 to 5,766 s each on 4 vCPUs (AMD EPYC, Intel Xeon).", "r²SCAN relaxation, 128 runs (164 atoms): 101 to 643 s each on 16 vCPUs (AMD EPYC, Intel Xeon).", "HSE06 single point, 4 runs (164 atoms): 531 to 794 s each on 16 vCPUs (AMD EPYC, Intel Xeon)."]}